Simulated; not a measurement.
{"formula": "Zr2CoZn", "space_group": "P4/mmm", "property": "Bader charges", "method": {"name": "r²SCAN, with Bader's analysis of the density", "program": "our DFT code", "known_error": "In our tests on over 100 crystals, our DFT code's and VASP's mean charges of an element differed by 0.01 e in the median, and by about 0.3 e at most, in perchlorates, where our DFT code's match a calculation with all the electrons."}, "notes": ["A Bader charge is not an oxidation state: in a salt it's usually smaller, and in an alloy it also counts how the atoms share the space.", "Our own script averages the atoms' charges, and gives any maximum of the density on a bond between two like atoms of a non-metal or metalloid to those atoms.", "Electrons between the atoms, as in an electride, count as an atom's unless the density has a maximum there.", "The remaining notes are on the crystal's structure and ground state.", "r²SCAN puts the magnetic metals Cr, Fe and Co too low in energy beside many of their compounds, so one that has been made can seem unstable, most of all where that element is among its competing phases.", "r²SCAN can give a metal moments that are too large, or that the real one lacks, and can choose the wrong order."], "structure": {"cell": {"a": 3.247, "c": 6.634}, "sites": [["Zr", "2g", 0, 0, 0.2401], ["Co", "1c", 0.5, 0.5, 0], ["Zn", "1d", 0.5, 0.5, 0.5]], "relaxed_in": "r²SCAN", "starting_structure": "a calculated one from the Alexandria database"}, "values": {"mean_charges_e": {"Zr": 1.19, "Co": -1.29, "Zn": -1.1}, "mean_basin_volumes_Å3": {"Zr": 15.8, "Co": 18.9, "Zn": 19.6}}, "ground_state": {"method": "r²SCAN", "program": "our DFT code", "energy_above_hull_meV_per_atom": 18, "magnetic_order": "antiferromagnetic"}, "run_times": {"this_property": ["Our DFT code, r²SCAN single point with Bader charges (8 atoms, 1,536 k-points, spin-polarised): 51 s on 16 vCPUs (Intel Xeon)."]}}